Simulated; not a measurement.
{"formula": "Mg2AgAu4In", "space_group": "R-3m", "property": "Mössbauer parameters", "of": {"nucleus": "197Au"}, "method": {"name": "r²SCAN", "program": "dft", "known_error": "Those of linear gold(I) were 11 to 38% too small, and those of square-planar gold(III) up to 1.9 mm/s off, most of all where the measured one is near zero."}, "notes": ["Spin–orbit coupling is left out, which can move the gradients at and beside Au and In. In our tests it moved some heavy elements' by next to nothing, and Bi's in Bi₂Se₃ by over half.", "The line was fitted to shifts from −1.47 to +2.45 mm/s, so one outside that range may be further off."], "caution": "Some of these results are doubtful; see the notes after them.", "values": {"sites": {"Au1": {"isomer_shift_mm_per_s": null, "quadrupole_splitting_mm_per_s": -0.21, "Vzz_1e21_V_per_m2": -1.95, "asymmetry": 0, "Vzz_axis": "along c (along its bonds to Ag and Mg)"}, "Au2": {"isomer_shift_mm_per_s": null, "quadrupole_splitting_mm_per_s": 0.2, "Vzz_1e21_V_per_m2": 1.85, "asymmetry": 0, "Vzz_axis": "along c (along its bonds to In and Mg)"}}}, "structure": {"cell": {"a": 4.663, "c": 22.957}, "sites": [["Mg", "6c", 0, 0, 0.2538], ["Ag", "3a", 0, 0, 0], ["Au", "6c", 0, 0, 0.1248], ["Au", "6c", 0, 0, 0.3755], ["In", "3b", 0, 0, 0.5]], "relaxed_in": "r²SCAN", "starting_structure": "a calculated one from the Alexandria database"}, "ground_state": {"method": "r²SCAN", "program": "dft", "energy_above_hull_meV_per_atom": 20, "magnetic_order": "none"}, "notes_on_the_results": {"notes": ["The parameters are for atoms at rest. Velocities are for the γ ray of 77.3 keV. The splitting has the sign of eQVzz, for the ground level's tabulated quadrupole moment Q of +547 mb (Stone, IAEA, INDC(NDS)-0833, 2021). A site's number counts its element's sites in the structure's order.", "At Au1 the isomer shift comes out as +2.94 mm/s.", "At Au1, a coarser mesh of k-points changes the quadrupole splitting by 0.02 mm/s.", "At Au2 the isomer shift comes out as +2.78 mm/s.", "By Löwdin's projections in the DFT code, Au1's d orbitals hold 9.77 electrons, and dxy + dx²−y² − (dxz + dyz)/2 − dz² is −0.03, with z along the axis of Vzz; Au2's d orbitals hold 9.81 electrons, and dxy + dx²−y² − (dxz + dyz)/2 − dz² is +0.02, with z along the axis of Vzz. These counts move charge from anions to cations, so they compare only between sites with like neighbours, and to about 0.03 electron. A positive imbalance makes Vzz more positive, but uneven p orbitals, which aren't counted, often outweigh it.", "The isomer shift is against a source in Pt, from the density at the nucleus by a straight line that is fitted to the measured shifts of 12 sites. It misses those by nearly a fifth of their range, so the shift isn't given as a value."]}, "run_times": {"this_property": ["r²SCAN single point with electric field gradients (8 atoms, 2,916 k-points): 42 s on 4 vCPUs (Intel Xeon).", "r²SCAN single point with electric field gradients on a coarser k-mesh as a check (8 atoms, 1,372 k-points): 51 s on 4 vCPUs (Intel Xeon).", "r²SCAN single point (8 atoms, 784 k-points): 29 s on 4 vCPUs (AMD EPYC).", "Together these used 8.1 vCPU-minutes."]}}